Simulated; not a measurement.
{"formula": "Hg2MnTe3", "space_group": "P3m1", "property": "electric field gradients and quadrupole couplings", "method": {"name": "r²SCAN+rVV10", "program": "dft", "known_error": "These runs use the DFT code's usual PAW data, as the ground state did."}, "notes": ["The gradients are for atoms at rest. Vzz is the tensor's principal value of largest size. A coupling is the size of eQVzz/h, for the isotope's tabulated quadrupole moment Q (Stone, IAEA, INDC(NDS)-0833, 2021). A site's number counts its element's sites in the structure's order.", "Spin–orbit coupling is left out, which can move the gradients at and beside Hg and Te. In our tests it moved some heavy elements' by next to nothing, and Bi's in Bi₂Se₃ by over half.", "The gradients are those of the magnetic state, whose order, uneven filling of the orbitals or slight distortion can give a site a gradient or an asymmetry that the structure's symmetry forbids. Where it makes a site's atoms differ, the largest is given. An NQR line leaves out the hyperfine field of that order, which would split it.", "The remaining notes are on the crystal's structure and ground state.", "A non-collinear magnetic order, of which none was calculated, may be lower.", "The ground state's two gaps alone don't show whether spin–orbit coupling has inverted the bands.", "r²SCAN+rVV10 can choose the wrong magnetic order, or give one to a crystal that really has none."], "caution": "Some of these results are doubtful; see the notes after them.", "structure": {"cell": {"a": 4.565, "c": 11.102}, "sites": [["Hg", "1a", 0, 0, 0], ["Hg", "1b", "1/3", "2/3", 0.3419], ["Mn", "1c", "2/3", "1/3", 0.6654], ["Te", "1a", 0, 0, 0.2533], ["Te", "1b", "1/3", "2/3", 0.5972], ["Te", "1c", "2/3", "1/3", 0.9101]], "relaxed_in": "r²SCAN+rVV10", "starting_structure": "a calculated one from the Materials Project"}, "values": {"sites": {"Hg1": {"Vzz_1e21_V_per_m2": -0.57, "asymmetry": 0.86, "Vzz_axis": "towards a neighbouring Te", "isotope": "201Hg", "quadrupole_coupling_size_MHz": 5.37, "highest_NQR_line_MHz": 3.0}, "Hg2": {"Vzz_1e21_V_per_m2": 1.08, "asymmetry": 0.54, "Vzz_axis": "towards a neighbouring Te", "isotope": "201Hg", "quadrupole_coupling_size_MHz": 10.1, "highest_NQR_line_MHz": 5.3}, "Mn": {"Vzz_1e21_V_per_m2": 0.23, "asymmetry": 0.52, "isotope": "55Mn", "quadrupole_coupling_size_MHz": 1.81, "highest_NQR_line_MHz": 0.519}, "Te1": {"Vzz_1e21_V_per_m2": 2.73, "asymmetry": 0.49}, "Te2": {"Vzz_1e21_V_per_m2": 14.9, "asymmetry": 0.03}, "Te3": {"Vzz_1e21_V_per_m2": -14.7, "asymmetry": 0.05}}}, "ground_state": {"method": "r²SCAN+rVV10", "program": "dft", "energy_above_hull_meV_per_atom": 17, "magnetic_order": "antiferromagnetic"}, "notes_on_the_results": {"notes": ["We haven't compared a gradient at Hg1 and Hg2 with measurement, so the known error doesn't cover it.", "Where the asymmetry is near 1, Vzz's sign and axis say little.", "The remaining notes are on the crystal's structure and ground state.", "In its magnetic order, a distortion strains the crystal by up to 0.3% and shifts atoms by up to 0.02 Å, which is averaged out in the structure that is given.", "Calculated moments can open a gap as narrow as this crystal's in one that is really a metal, as r²SCAN's do in TaSe₂, though a real gap may also be wider."]}, "run_times": {"this_property": ["r²SCAN+rVV10 single point with electric field gradients (12 atoms, 96 k-points, spin-polarised): 76 s on 4 vCPUs (Intel Xeon)."]}}